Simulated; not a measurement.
{"formula": "Sr2AgGeSi2", "space_group": "Fmmm", "property": "plasma frequency and Fermi velocity", "method": {"name": "r²SCAN", "program": "The DFT code and BoltzTraP2 26.3.1", "known_error": "In our tests on 28 metals, its plasma frequencies missed the measured ones by 13% in the median and were mostly too high, most of all in the magnets Fe and FeSn, at 1.7 and 2.6 times the measured."}, "notes": ["BoltzTraP2 interpolated the bands from 129 irreducible k-points. The sums over the Fermi surface are at 300 K, without spin–orbit coupling. The plasma frequency is Drude's, unscreened. All electrons are taken to have one mean free path λ, which isn't calculated. Correlations that make electrons heavier are left out."], "structure": {"cell": {"a": 8.536, "b": 9.283, "c": 14.747}, "sites": [["Sr", "8f", 0.25, 0.25, 0.25], ["Sr", "8h", 0, 0.2462, 0], ["Ag", "8i", 0, 0, 0.3377], ["Ge", "8i", 0, 0, 0.1623], ["Si", "16n", 0.246, 0, 0.0797]], "relaxed_in": "r²SCAN", "starting_structure": "a calculated one from the Open Quantum Materials Database"}, "values": {"plasma_frequency_eV": 1.61, "rms_fermi_velocity_1e5_m_per_s": 4.46, "resistivity_times_mean_free_path_1e-16_ohm_m2": 86.1, "lowest_plasma_frequency_eV": 1.27, "highest_plasma_frequency_eV": 2.02, "resistivity_times_mean_free_path_along_best_axis_1e-16_ohm_m2": 57.9, "resistivity_times_mean_free_path_along_worst_axis_1e-16_ohm_m2": 152}, "ground_state": {"method": "r²SCAN", "program": "dft", "energy_above_hull_meV_per_atom": 1, "magnetic_order": "none"}, "notes_on_the_results": {"notes": ["The plasma frequency is 2.02 eV along a, 1.45 along c and 1.27 along b, with a root mean square of 1.61. On their own k-mesh, these sums have 0.12 states per eV and atom at the Fermi level.", "The resistivity times λ is 57.9 × 10⁻¹⁶ Ω m² along a, 91.3 along c and 152 along b, with a harmonic mean of 86.1."]}, "run_times": {"this_property": ["r²SCAN single point with band energies, 3 runs (12 atoms, 189 k-points): from 11 s (bands at 54 k-points) to 31 s (bands at 320 k-points) on 16 vCPUs (AMD EPYC), summing to 54 s.", "BoltzTraP2, band interpolation and Boltzmann transport, 2 runs (12 atoms, 5 bands): 2 s (54 irreducible k-points) and 3 s (129 irreducible k-points) on 4 vCPUs (Intel Xeon).", "Together these used 15 vCPU-minutes."]}}